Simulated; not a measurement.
{"formula": "MnNiAs", "space_group": "Pnma", "property": "orbital make-up of the electronic states", "method": {"name": "r²SCAN, with Löwdin's projections of the states", "program": "our DFT code", "known_error": "In our tests on 61 crystals, our DFT code and VASP agreed within 0.05 eV on a centre and 1 point on a share nine times in ten, but another choice of orbitals often changes a share by 10 to 60% of itself, and typically moves a centre by 0.1 eV, or by 0.3 for an early metal's d and 0.7 for a metal's p."}, "notes": ["Our DFT code projects the states on free atoms' orbitals, made orthogonal by Löwdin's method, and our own script averages over energy, so counts and shares are approximate.", "A shell's centre is the mean energy of the middle 80% of its filled states, over all its element's atoms, and its marks are the means around their 10% and 90% points. Its count includes its share of the bonds, so a formally empty shell has one too.", "Energies are from the Fermi level, and states are counted down to −12 eV, or −17 for As 4s and As 4p. A shell may have gaps between its marks, so its centre is a mean and needn't be a level. Weight in a distant band can pull a mark far out, and the centre too.", "Densities of states are of both spins, and are converged to about 5%, except beside narrow peaks and in dips. Those at the Fermi level are averaged over about 0.1 eV, so beside a steep edge they take in its tail.", "The rest of the states lies in shells that aren't named, such as most elements' outer s, or in no orbital, as between the atoms. Most metals' empty p shells aren't projected on, so their neighbours' counts and shares take in part of that weight.", "The remaining notes are on the crystal's structure and ground state.", "A real form can lie above another if it is made at high pressure or temperature. DFT can also misrank two forms, as r²SCAN puts rutile above anatase, and hcp Co above bcc.", "r²SCAN can give a metal moments that are too large, or that the real one lacks, and can choose the wrong order.", "r²SCAN's large moments on Mn made several metals' volumes over 5% too large in our tests."], "structure": {"cell": {"a": 6.268, "b": 3.813, "c": 6.957}, "sites": [["Mn", "4c", 0.0217, 0.25, 0.1817], ["Ni", "4c", 0.1378, 0.25, 0.5563], ["As", "4c", 0.261, 0.25, 0.8763]], "relaxed_in": "r²SCAN", "starting_structure": "a calculated one from the Materials Project"}, "values": {"filled_shells": {"Mn 3d": {"electrons_per_atom": 5.5, "centre_eV": -3.51, "lower_mark_eV": -5.3, "upper_mark_eV": -1.6}, "Ni 3d": {"electrons_per_atom": 8.9, "centre_eV": -2.43, "lower_mark_eV": -4.4, "upper_mark_eV": -1.1}, "As 4s": {"electrons_per_atom": 1.7, "centre_eV": -12.68, "lower_mark_eV": -13.7, "upper_mark_eV": -7.5}, "As 4p": {"electrons_per_atom": 4.1, "centre_eV": -5.08, "lower_mark_eV": -7.2, "upper_mark_eV": -1.5}}, "states_at_the_fermi_level_per_eV_per_atom": 0.24, "mean_states_per_eV_per_atom_in_ranges_from_the_fermi_level": {"−1.5 to 0 eV": 0.53, "−0.3 to 0 eV": 0.22, "0 to 0.3 eV": 0.4, "0 to 1.5 eV": 0.66}, "shares_at_the_fermi_level_percent": {"Ni 3d": 39, "As 4p": 29, "Mn 3d": 18, "As 4s": 4, "the rest": 10}, "states_at_the_fermi_level_per_eV_per_atom_of_its_element": {"Mn 3d": 0.13, "Ni 3d": 0.28, "As 4s": 0.03, "As 4p": 0.21}}, "ground_state": {"method": "r²SCAN", "program": "our DFT code", "energy_above_hull_meV_per_atom": 17, "magnetic_order": "ferromagnetic"}, "notes_on_the_results": {"notes": ["Within 1.5 eV of the Fermi level the density of states, per eV and atom and averaged over about 0.1 eV, is highest (0.91) at +1.30 eV. Within 1.5 eV of the Fermi level it is lowest (0.21) at −0.10 eV.", "The remaining notes are on the crystal's structure and ground state.", "The crystal lies 17 meV per atom above another structure of this formula, one built by analogy with a form of MnNiSb, in space group F-43m."]}, "run_times": {"this_property": ["Our DFT code, r²SCAN single point with density of states (12 atoms, 270 k-points, 1,870-point k-mesh for the density of states, spin-polarised): 53 s on 16 vCPUs (AMD EPYC)."]}}